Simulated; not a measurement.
{"formula": "AcCr(PO4)2", "space_group": "P-3", "property": "orbital make-up of the electronic states", "method": {"name": "r²SCAN+U (U = 1 eV on Cr), with Löwdin's projections of the states", "program": "our DFT code", "known_error": "In our tests on eleven compounds of Cr to Ni, VASP's U, which acts on other orbitals than our DFT code's, gave the d states 1 to 9 points more of the valence edge, in one made the lowest empty state another band's, and moved the d states' centre up by up to 0.4 eV and the anion's p down by up to 0.6 in the five where those were compared, while another choice of orbitals often changes a share by 10 to 60% of itself."}, "notes": ["Our DFT code projects the states on free atoms' orbitals, made orthogonal by Löwdin's method, and our own script averages over energy, so counts and shares are approximate.", "A shell's centre is the mean energy of the middle 80% of its filled states, over all its element's atoms, and its marks are the means around their 10% and 90% points. Its count includes its share of the bonds, so a formally empty shell has one too.", "What a shell has below the lowest energy that is counted, as in the 2s bands of N, O and F, is left out, so its count can be short.", "Energies are from the valence-band top, and states are counted down to −12 eV. A shell may have gaps between its marks, so its centre is a mean and needn't be a level. Weight in a distant band can pull a mark far out, and the centre too.", "The U lowers the filled states of the shell that it acts on and raises the empty ones, so these figures depend on its size.", "The shares of the highest filled and the lowest empty state are means over any states that are degenerate with them. Those within 0.3 eV can differ, since a flatter band nearby can outweigh that state.", "The rest of the states lies in shells that aren't named, such as most elements' outer s, or in no orbital, as between the atoms. Most metals' empty p shells aren't projected on, so their neighbours' counts and shares take in part of that weight.", "The d shell of Ac is wide enough to take in part of the neighbours' states, so its weight in the filled states can be too high.", "The f shell of Ac is empty in the free atom, so its count is mixed in from other states, and its weight in the filled states depends much on the projection.", "The values leave out spin–orbit coupling.", "The remaining notes are on the crystal's structure and ground state.", "In our tests on oxides, the gap in r²SCAN with a U missed measured ones by 0.5 eV on average, and was about as often too wide as too narrow.", "r²SCAN+U can choose the wrong magnetic order, or give one to a crystal that really has none."], "caution": "The crystal's structure or ground state is in some doubt; see the notes after the results.", "values": {"filled_shells": {"Cr 3d": {"electrons_per_atom": 4.0, "centre_eV": -2.14, "lower_mark_eV": -6.2, "upper_mark_eV": -0.1}, "Ac 6d": {"electrons_per_atom": 1.0, "centre_eV": -3.62, "lower_mark_eV": -6.4, "upper_mark_eV": -1.3}, "Ac 5f": {"electrons_per_atom": 0.4, "centre_eV": -3.16, "lower_mark_eV": -6.5, "upper_mark_eV": -1.1}, "P 3p": {"electrons_per_atom": 1.0, "centre_eV": -5.66, "lower_mark_eV": -6.7, "upper_mark_eV": -3.1}, "O 2p": {"electrons_per_atom": 4.9, "centre_eV": -3.35, "lower_mark_eV": -6.8, "upper_mark_eV": -1.2}}, "shares_within_0.3_eV_of_the_valence_band_top_percent": {"Cr 3d": 54, "O 2p": 41, "Ac 6d": 1, "P 3p": 1, "the rest": 3}, "shares_within_0.3_eV_of_the_conduction_band_bottom_percent": {"Cr 3d": 68, "O 2p": 18, "P 3p": 2, "the rest": 12}, "shares_of_the_highest_filled_state_percent": {"Cr 3d": 52, "O 2p": 44, "the rest": 3}, "shares_of_the_lowest_empty_state_percent": {"Cr 3d": 68, "O 2p": 16, "P 3p": 2, "Ac 6d": 1, "the rest": 13}, "other_spins_edge_below_the_valence_band_top_eV": 0.92, "other_spins_edge_above_the_conduction_band_bottom_eV": 0.69, "top_and_bottom_have_opposite_spins": false}, "structure": {"cell": {"a": 4.909, "c": 7.107}, "sites": [["Cr", "1a", 0, 0, 0], ["Ac", "1b", 0, 0, 0.5], ["P", "2d", "1/3", "2/3", 0.2375], ["O", "2d", "1/3", "2/3", 0.4545], ["O", "6g", 0.0735, 0.3391, 0.1759]], "relaxed_in": "r²SCAN+U (U = 1 eV on Cr)", "starting_structure": "a calculated one from the Alexandria database"}, "ground_state": {"method": "r²SCAN+U", "program": "our DFT code", "energy_above_hull_meV_per_atom": 0, "magnetic_order": "ferromagnetic", "kind_of_order_is_decided_in_this_method": false}, "notes_on_the_results": {"notes": ["The remaining notes are on the crystal's structure and ground state.", "The magnetic order is undecided, since the lowest states are too close to rank with confidence.", "The gap depends on the order: in r²SCAN+U and on the same k-points, another state, with opposed spins and no net moment, has a gap that is 0.12 eV wider."]}, "run_times": {"this_property": ["Our DFT code, r²SCAN+U single point with density of states (12 atoms, 144 k-points, 1,352-point k-mesh for the density of states, spin-polarised): 48 s on 16 vCPUs (Intel Xeon)."]}}